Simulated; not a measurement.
{"series": "Ions by the loss of X from RuO2X2, in the gas", "what_changes": "the ligand X", "about": "These values are gathered from the members' own records, and the series may have further members that aren't given here. A pair of members is compared in the methods that have both. The methods disagree on it if two put it in opposite orders, each by more than any stated margin, and it's otherwise too close to tell if one is within that margin. Signs are counted likewise. A percentage is null where the mean size is within the margin. Agreement between methods doesn't show that they're right.", "quantities": [{"quantity": "the threshold at 0 K of dissociative attachment, with the electron on what is lost, in eV", "methods_and_checks": ["A threshold is the least energy that an electron has to bring for the parts at rest, with no barrier or resonance calculated, and a negative one means that the step gives out energy. Single points in PySCF, in a triple-zeta basis with diffuse functions (quadruple zeta for CCSD(T)), on ωB97X-D3(BJ) structures, with a shared spin–orbit shift and, unless the value is vertical, zero-point energy. A member may never have been made. Each ion has the lowest form that any start reached. Other isomers weren't searched for, and may lie lower. Thresholds of attachment aren't checked against measurements."], "members": [{"member": "e⁻ + RuO2H2 → RuO2H + H⁻ (X = H)", "ωB97M-V": 2.19, "PBE0-D3(BJ)": 2.31, "r²SCAN-D4": 2.34, "B2GP-PLYP-D3(BJ)": 2.5, "CCSD(T)": 2.31}, {"member": "e⁻ + RuO2F2 → RuO2F + F⁻ (X = F)", "ωB97M-V": -0.28, "PBE0-D3(BJ)": -0.16, "r²SCAN-D4": 0.08, "B2GP-PLYP-D3(BJ)": -0.19, "CCSD(T)": -0.28}, {"member": "e⁻ + RuO2Cl2 → RuO2Cl + Cl⁻ (X = Cl)", "ωB97M-V": -1.33, "PBE0-D3(BJ)": -1.16, "r²SCAN-D4": -1.03, "B2GP-PLYP-D3(BJ)": -1.02, "CCSD(T)": -1.22}, {"member": "e⁻ + RuO2Br2 → RuO2Br + Br⁻ (X = Br)", "ωB97M-V": -1.47, "PBE0-D3(BJ)": -1.3, "r²SCAN-D4": -1.19, "B2GP-PLYP-D3(BJ)": -1.08, "CCSD(T)": -1.35}, {"member": "e⁻ + RuO2I2 → RuO2I + I⁻ (X = I)", "ωB97M-V": -1.51, "PBE0-D3(BJ)": -1.34, "r²SCAN-D4": -1.3, "B2GP-PLYP-D3(BJ)": -1.03, "CCSD(T)": -1.37}, {"member": "e⁻ + RuO2(OH)2 → RuO2(OH) + OH⁻ (X = OH, hydroxo)", "ωB97M-V": 1.0, "PBE0-D3(BJ)": 1.2, "r²SCAN-D4": 1.4, "B2GP-PLYP-D3(BJ)": 1.2, "CCSD(T)": 1.06}], "agreement": {"margin": 0.05, "all methods": {"on_each_member's_sign": {"agree": 5, "disagree": 1}, "on_each_pair's_order": {"agree": 13, "disagree": 0, "too_close_to_tell": 2}}, "PBE0-D3(BJ) against ωB97M-V": {"on_each_member's_sign": {"agree": 6, "disagree": 0}, "on_each_pair's_order": {"agree": 14, "disagree": 0, "too_close_to_tell": 1}, "mean_difference": 0.158, "mean_absolute_difference_as_percent_of_the_mean_size": 12.2, "mean_absolute_difference_in_changes_between_members_as_percent_of_their_mean_size": 2.0}, "r²SCAN-D4 against ωB97M-V": {"on_each_member's_sign": {"agree": 5, "disagree": 1}, "on_each_pair's_order": {"agree": 14, "disagree": 0, "too_close_to_tell": 1}, "mean_difference": 0.283, "mean_absolute_difference_as_percent_of_the_mean_size": 21.9, "mean_absolute_difference_in_changes_between_members_as_percent_of_their_mean_size": 6.4}, "B2GP-PLYP-D3(BJ) against ωB97M-V": {"on_each_member's_sign": {"agree": 6, "disagree": 0}, "on_each_pair's_order": {"agree": 13, "disagree": 0, "too_close_to_tell": 2}, "mean_difference": 0.297, "mean_absolute_difference_as_percent_of_the_mean_size": 22.9, "mean_absolute_difference_in_changes_between_members_as_percent_of_their_mean_size": 9.3}, "CCSD(T) against ωB97M-V": {"on_each_member's_sign": {"agree": 6, "disagree": 0}, "on_each_pair's_order": {"agree": 14, "disagree": 0, "too_close_to_tell": 1}, "mean_difference": 0.0917, "mean_absolute_difference_as_percent_of_the_mean_size": 7.1, "mean_absolute_difference_in_changes_between_members_as_percent_of_their_mean_size": 3.3}}}, {"quantity": "the threshold at 0 K of dissociative ionisation, in eV", "methods_and_checks": ["A threshold is the least energy that an electron has to bring for the parts at rest, with no barrier or resonance calculated, and a negative one means that the step gives out energy. Single points in PySCF, in a triple-zeta basis with diffuse functions (quadruple zeta for CCSD(T)), on ωB97X-D3(BJ) structures, with a shared spin–orbit shift and, unless the value is vertical, zero-point energy. A member may never have been made. Each ion has the lowest form that any start reached. Other isomers weren't searched for, and may lie lower. The check that follows covers only the members that are marked as within it. On 16 measured thresholds of dissociative ionisation (of halomethanes, three hydrides and three carbonyls), ωB97M-V is off by a mean of 0.25 eV (2.1%), which passes the limit of 3% that was set beforehand, as do its trends."], "members": [{"member": "e⁻ + RuO2H2 → RuO2H⁺ (rearranged) + H + 2 e⁻ (X = H)", "note": "RuO2H⁺ has 1 stretched or broken Ru–H bond (2.50 Å) and 1 new O–H contact at a bonding distance (0.97 Å). So this value isn't comparable with an intact ion's. ωB97M-V is 0.59 eV from CCSD(T) for this value, so the main value is unsure. CCSD(T) is unsure, since its triples move it by 0.67 eV for this value."}, {"member": "e⁻ + RuO2F2 → RuO2F⁺ + F + 2 e⁻ (X = F)", "note": "The double hybrid lies 1.14 eV outside the other functionals' range for this value. Either side may be wrong, as where one determinant describes a species badly. The singlet of RuO2F⁺ lies too close to its triplet to be sure of its spin. Its own record has more doubts.", "ωB97M-V": 14.03, "PBE0-D3(BJ)": 13.86, "r²SCAN-D4": 13.95, "B2GP-PLYP-D3(BJ)": 15.17, "CCSD(T)": 14.1}, {"member": "e⁻ + RuO2Br2 → RuO2Br⁺ + Br + 2 e⁻ (X = Br)", "note": "The singlet of RuO2Br⁺ lies too close to its triplet to be sure of its spin.", "ωB97M-V": 12.16, "PBE0-D3(BJ)": 12.15, "r²SCAN-D4": 12.12, "B2GP-PLYP-D3(BJ)": 12.25, "CCSD(T)": 12.15}, {"member": "e⁻ + RuO2I2 → RuO2I⁺ + I + 2 e⁻ (X = I)", "note": "The spin–orbit shift, which is only rough for a transition metal's ions, is 0.34 eV for this value. The singlet of RuO2I⁺ lies too close to its triplet to be sure of its spin.", "ωB97M-V": 11.25, "PBE0-D3(BJ)": 11.34, "r²SCAN-D4": 11.26, "B2GP-PLYP-D3(BJ)": 11.61, "CCSD(T)": 11.3}, {"member": "e⁻ + RuO2(OH)2 → RuO2(OH)⁺ + OH + 2 e⁻ (X = OH, hydroxo)", "ωB97M-V": 12.84, "PBE0-D3(BJ)": 12.85, "r²SCAN-D4": 12.87, "B2GP-PLYP-D3(BJ)": 12.56, "CCSD(T)": 12.69}]}, {"quantity": "the threshold at 0 K of dissociative attachment, with the electron on what remains, in eV", "methods_and_checks": ["A threshold is the least energy that an electron has to bring for the parts at rest, with no barrier or resonance calculated, and a negative one means that the step gives out energy. Single points in PySCF, in a triple-zeta basis with diffuse functions (quadruple zeta for CCSD(T)), on ωB97X-D3(BJ) structures, with a shared spin–orbit shift and, unless the value is vertical, zero-point energy. A member may never have been made. Each ion has the lowest form that any start reached. Other isomers weren't searched for, and may lie lower. Thresholds of attachment aren't checked against measurements."], "members": [{"member": "e⁻ + RuO2H2 → RuO2H⁻ + H (X = H)", "ωB97M-V": -0.03, "PBE0-D3(BJ)": 0.1, "r²SCAN-D4": 0.36, "B2GP-PLYP-D3(BJ)": 0.29, "CCSD(T)": 0.14}, {"member": "e⁻ + RuO2F2 → RuO2F⁻ + F (X = F)", "ωB97M-V": -0.15, "PBE0-D3(BJ)": 0.06, "r²SCAN-D4": 0.61, "B2GP-PLYP-D3(BJ)": 0.26, "CCSD(T)": 0.0}, {"member": "e⁻ + RuO2Br2 → RuO2Br⁻ + Br (X = Br)", "ωB97M-V": -1.76, "PBE0-D3(BJ)": -1.31, "r²SCAN-D4": -0.88, "B2GP-PLYP-D3(BJ)": -0.99, "CCSD(T)": -1.44}, {"member": "e⁻ + RuO2I2 → RuO2I⁻ + I (X = I)", "note": "ωB97M-V is 0.36 eV from CCSD(T) for this value, so the main value is unsure.", "ωB97M-V": -2.2, "PBE0-D3(BJ)": -1.71, "r²SCAN-D4": -1.37, "B2GP-PLYP-D3(BJ)": -1.3, "CCSD(T)": -1.83}, {"member": "e⁻ + RuO2(OH)2 → RuO2(OH)⁻ + OH (X = OH, hydroxo)", "ωB97M-V": -0.22, "PBE0-D3(BJ)": 0.06, "r²SCAN-D4": 0.49, "B2GP-PLYP-D3(BJ)": 0.28, "CCSD(T)": 0.0}], "agreement": {"margin": 0.05, "all methods": {"on_each_member's_sign": {"agree": 2, "disagree": 2, "too_close_to_tell": 1}, "on_each_pair's_order": {"agree": 7, "disagree": 2, "too_close_to_tell": 1}}, "PBE0-D3(BJ) against ωB97M-V": {"on_each_member's_sign": {"agree": 2, "disagree": 2, "too_close_to_tell": 1}, "on_each_pair's_order": {"agree": 7, "disagree": 0, "too_close_to_tell": 3}, "mean_difference": 0.312, "mean_absolute_difference_as_percent_of_the_mean_size": 35.8, "mean_absolute_difference_in_changes_between_members_as_percent_of_their_mean_size": 16.1}, "r²SCAN-D4 against ωB97M-V": {"on_each_member's_sign": {"agree": 2, "disagree": 2, "too_close_to_tell": 1}, "on_each_pair's_order": {"agree": 8, "disagree": 2}, "mean_difference": 0.714, "mean_absolute_difference_as_percent_of_the_mean_size": 81.9, "mean_absolute_difference_in_changes_between_members_as_percent_of_their_mean_size": 18.5}, "B2GP-PLYP-D3(BJ) against ωB97M-V": {"on_each_member's_sign": {"agree": 2, "disagree": 2, "too_close_to_tell": 1}, "on_each_pair's_order": {"agree": 7, "disagree": 0, "too_close_to_tell": 3}, "mean_difference": 0.58, "mean_absolute_difference_as_percent_of_the_mean_size": 66.5, "mean_absolute_difference_in_changes_between_members_as_percent_of_their_mean_size": 25.5}, "CCSD(T) against ωB97M-V": {"on_each_member's_sign": {"agree": 2, "disagree": 0, "too_close_to_tell": 3}, "on_each_pair's_order": {"agree": 9, "disagree": 0, "too_close_to_tell": 1}, "mean_difference": 0.246, "mean_absolute_difference_as_percent_of_the_mean_size": 28.2, "mean_absolute_difference_in_changes_between_members_as_percent_of_their_mean_size": 9.9}}}]}